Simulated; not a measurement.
{"formula": "RaSr2P2", "space_group": "P-3m1", "property": "relaxed structure and formation energy", "method": {"name": "r²SCAN+rVV10", "program": "dft", "known_error": "On compounds with a large volume per atom in our tests, it missed measured formation enthalpies by 0.06 eV per atom and volumes by 1.7% on average."}, "notes": ["A learned potential took the relaxation's first steps, and DFT finished it. No distortion of lower symmetry was looked for, except any that an order of spins or orbitals brings, so the crystal may be unstable against one.", "The values with spin–orbit coupling rest on a further run, with no atom moved. All the others leave it out.", "The hull is built from a list of measured and predicted phases of these elements, in the same method. Most of those were relaxed by a learned potential and then loosely by DFT, which in a few left the potential's cell as it was.", "The formation energy is relative to bcc Ra, fcc Sr (ferromagnetic in r²SCAN+rVV10, unlike the real metal; the moments lower that metal by about 8 meV per Sr atom) and black P (measured enthalpies usually start from red P or else from white P, which lies higher).", "Our list of phases has no other structure of this formula, so none was compared.", "Nearly all the compounds of Ra from which the hull is built are copies of like elements' compounds, so a missing competing phase is likelier than usual.", "Radium has no stable isotope, so this crystal is radioactive.", "The gap in r²SCAN+rVV10 is typically 20 to 30% too narrow, by our tests."], "values": {"formation_energy_eV_per_atom": -1.225, "energy_above_hull_meV_per_atom": 0, "cohesive_energy_eV_per_atom": 3.76, "band_gap_eV": 1.69, "gap_is_direct": true, "least_direct_gap_eV": 1.69, "density_g_per_cm3": 4.38, "volume_Å3_per_atom": 35.16, "magnetic_order": "none", "formation_energy_with_spin_orbit_eV_per_atom": -1.226, "band_gap_with_spin_orbit_eV": 1.66, "least_direct_gap_with_spin_orbit_eV": 1.66, "dimensions_of_bonding": 3, "is_polar": false, "nearest_neighbours_Å": {"Sr–P": 3.02, "Ra–P": 3.54}, "neighbours": {"Ra": "6 P at 3.54 Å [RaP₆ octahedron]", "Sr": "4 P (3 at 3.02 and 1 at 3.16 Å) [SrP₄ tetrahedron, angles 106 to 113°]", "P": "4 Sr (3 at 3.02 and 1 at 3.16 Å) and 3 Ra at 3.54 Å"}, "shortest_distances_of_other_pairs_Å": {"Sr–Sr": 3.72}, "lowest_mixture_of_other_formulas": [{"formula": "Sr3P2", "space_group": "I-42d", "share_of_atoms": 0.667, "formation_energy_eV_per_atom": -1.271, "structure_is_from": "the Materials Project"}, {"formula": "Ra3P2", "space_group": "I-42d", "share_of_atoms": 0.333, "formation_energy_eV_per_atom": -1.078, "structure_is_by_analogy": true}], "energy_above_that_mixture_meV_per_atom": -19}, "structure": {"cell": {"a": 5.024, "c": 8.044}, "sites": [["Ra", "1a", 0, 0, 0], ["Sr", "2d", "1/3", "2/3", 0.3556], ["P", "2d", "1/3", "2/3", 0.7481]], "relaxed_in": "r²SCAN+rVV10", "before_relaxation": {"source": "a guess, made by putting other elements into another crystal's structure, with its cell estimated from like compounds, by learned potentials and a fit to DFT's volumes", "space_group": "P-3m1", "cell": {"a": 5.058, "c": 8.049}, "sites": [["Ra", "1a", 0, 0, 0], ["Sr", "2d", "1/3", "2/3", 0.3532], ["P", "2d", "1/3", "2/3", 0.7443]]}}, "notes_on_the_results": {"notes": ["Through its 6 P, Ra shares edges with 6 Ra and 6 Sr, and corners with 12 Sr. Through its 4 P, Sr shares edges with 3 Ra and 3 Sr, and corners with 6 Ra and 6 Sr (Sr–P–Sr 113°).", "The relaxed crystal is itself among the listed phases, one built by analogy with a form of BaMg₂P₂.", "No moments survive from a start with parallel spins.", "The band gap is direct, at M."]}, "run_times": {"relaxation_and_ground_state": ["The learned potential PET-MAD, first guess at the structure, which DFT may not use (5 atoms): 13 s on 4 vCPUs (AMD EPYC).", "r²SCAN+rVV10 single point, 2 runs (5 atoms): 16 s (36 k-points) and 44 s (75 k-points, spin-polarised) on 4 vCPUs (Intel Xeon).", "r²SCAN+rVV10 relaxation (5 atoms, 75 k-points, 7 steps): 88 s on 4 vCPUs (Intel Xeon).", "r²SCAN+rVV10 relaxation (5 atoms, 288 k-points, 2 steps): 15 s on 16 vCPUs (Intel Xeon).", "r²SCAN+rVV10 single point with band energies, 2 runs (5 atoms, 75 k-points): 10 s (bands at 7 k-points) and 26 s (bands at 63 k-points) on 4 vCPUs (Intel Xeon).", "r²SCAN+rVV10+SOC single point with band energies (5 atoms, 36 k-points, bands at 9 k-points): 57 s on 4 vCPUs (Intel Xeon).", "Together these used 21 vCPU-minutes."]}}